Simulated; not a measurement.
{"formula": "Hf3O3N2", "space_group": "Cm", "property": "refractive index and optical absorption", "method": {"name": "r²SCAN by independent particles, moved to HSE06's gap, without excitons, local fields, phonons or spin–orbit coupling", "program": "dft", "known_error": "In our tests on 54 crystals with direct gaps over 1.2 eV, it missed the refractive index measured below the gap by 3% on average, while Abbe numbers were about a quarter too high, and absorption near the edge was often only half the measured."}, "notes": ["Coordinates of k are in the reciprocal axes of the conventional cell.", "The remaining notes are on the crystal's structure and ground state.", "The gap in r²SCAN is typically 20 to 30% too narrow, by our tests."], "caution": "The crystal's structure or ground state is in some doubt; see the notes after the results.", "values": {"refractive_index_at_long_wavelengths": 2.19, "electronic_permittivity": 4.8, "refractive_index_at_589_nm": 2.25, "refractive_index_at_589_nm_by_polarisation": {"at 42° from c": 2.22, "along b": 2.26, "at 42° from a": 2.27}, "birefringence_at_long_wavelengths": 0.039, "birefringence_at_589_nm": 0.045, "abbe_number": 28, "onset_of_direct_absorption_at_1_per_μm_eV": 4.8, "onset_above_band_gap_eV": 0.25, "onset_of_direct_absorption_at_10_per_μm_eV": 4.89, "direct_absorption_at_589_nm_per_μm": 0, "efficiency_of_an_ideal_solar_cell_0.5_μm_thick_by_direct_absorption_percent": 0.0}, "structure": {"cell": {"a": 10.568, "b": 3.988, "c": 10.609, "beta": 90.64}, "sites": [["Hf", "2a", 0, 0, 0], ["Hf", "2a", 0.0063, 0, 0.3844], ["Hf", "2a", 0.055, 0, 0.6908], ["Hf", "2a", 0.6798, 0, 0.1912], ["Hf", "2a", 0.7188, 0, 0.4992], ["Hf", "2a", 0.7263, 0, 0.8844], ["O", "2a", 0.1095, 0, 0.1823], ["O", "2a", 0.5532, 0, 0.0202], ["O", "2a", 0.6149, 0, 0.6883], ["O", "2a", 0.8179, 0, 0.3276], ["O", "2a", 0.9054, 0, 0.8198], ["O", "2a", 0.9073, 0, 0.5551], ["N", "2a", 0.1588, 0, 0.8652], ["N", "2a", 0.1623, 0, 0.5205], ["N", "2a", 0.5637, 0, 0.3606], ["N", "2a", 0.8168, 0, 0.0552]], "relaxed_in": "r²SCAN", "starting_structure": "a calculated one from the Alexandria database"}, "ground_state": {"method": "r²SCAN", "program": "dft", "energy_above_hull_meV_per_atom": 58, "magnetic_order": "none"}, "notes_on_the_results": {"notes": ["Every transition is moved up by 0.87 eV, which makes the least direct gap 4.80 eV, as in HSE06. The band gap in HSE06 is 4.55 eV, and without phonons nothing is absorbed between the two.", "The transition across r²SCAN's least direct gap, at the zone-boundary point k = (1, 0, −0.5), is allowed: its Kane energy 2|p|²/m is 1.62 eV, as a mean over polarisations.", "Some polarisation reaches 1 per μm at 4.80 eV, and at 4.95 eV all of them do, a spread of 0.15 eV. The first polarisation lies along b and the last at 20° from a, 90° apart.", "Up to 12 eV, the mean ε₂, smoothed, has peaks of 6.0 at 6.6 eV and 5.5 at 10.9 eV.", "The onsets share the error of HSE06's gap. In our tests on crystals other than halides to which it gave 4 to 6 eV, HSE06 missed 14 measured band gaps by 0.4 eV on average, nearly always too narrow, and 28 edges of absorption by as much, either way.", "The remaining notes are on the crystal's structure and ground state.", "The crystal lies 58 meV per atom above another structure of this formula, one from our own calculations in space group Cmc2_1."]}, "run_times": {"this_property": ["HSE06 single point with band energies (16 atoms, 24 k-points, bands at 7 k-points): 38 s on 16 vCPUs (AMD EPYC).", "r²SCAN single point with independent-particle optics, 2 runs (16 atoms, 80 k-points): 47 s (1 k-point for the optics, 58 empty bands) and 13 min (79 empty bands) on 4 vCPUs (AMD EPYC).", "Together these used 66 vCPU-minutes."]}}